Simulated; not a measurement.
{"formula": "AgZnF5", "space_group": "P-1", "property": "phonon spectrum", "method": {"name": "harmonic phonons by finite displacements in r²SCAN", "program": "The DFT code for the forces and phonopy 4.13 for the interpolation, with our own scripts for the force constants and sums", "known_error": "In our tests of r²SCAN on insulators without moments, the highest optical frequency at Γ, without any longitudinal shift, was typically 1.3% from the measured one (91 crystals) and the entropy at 298 K 1.2% (62), with nine in ten within about 6 and 4%, but one soft polar mode was 30% too low."}, "notes": ["The force constants are from frozen waves at 8 distinct wavevectors, on a superlattice that is at least 10 Å across.", "The LO–TO splitting is from Born charges and ε∞ found by perturbation theory with r²SCAN.", "The optical frequencies at Γ are without the shift of the longitudinal modes.", "The sums over the modes are given whether or not the crystal survives to each temperature, and leave out anharmonicity and thermal expansion.", "An instability between the calculated wavevectors could be missed, as could a weak one to a uniform strain.", "The Debye temperature is that of a Debye spectrum with the same mean frequency, and can lie far from the usual one, which rests on the sound waves.", "Wavevectors q are in the reciprocal axes of the conventional cell.", "The remaining notes are on the crystal's structure and ground state.", "In our tests on oxides and fluorides of Cu or Ag that is beyond divalent, the gap in r²SCAN was typically 45 to 65% narrower than HSE06's, which may itself be too wide."], "caution": "Some of these results are doubtful; see the notes after them.", "structure": {"cell": {"a": 5.007, "b": 6.095, "c": 7.124, "alpha": 100.56, "beta": 88.02, "gamma": 100.27}, "sites": [["Ag", "1a", 0, 0, 0], ["Ag", "1g", 0, 0.5, 0.5], ["Zn", "2i", 0.4795, 0.325, 0.8215], ["F", "2i", 0.2177, 1.0266, 0.7694], ["F", "2i", 0.1797, 0.46, 0.7225], ["F", "2i", 0.2612, 0.8521, 0.0979], ["F", "2i", 0.3127, 0.3729, 0.0825], ["F", "2i", 0.3344, 0.6844, 0.4324]], "relaxed_in": "r²SCAN", "starting_structure": "a calculated one from the Alexandria database"}, "values": {"has_imaginary_modes": null, "highest_frequency_cm-1": 630, "optical_frequencies_at_gamma_cm-1": [56, 64, 74, 89, 94, 106, 122, 129, 144, 149, 151, 161, 172, 187, 194, 198, 206, 212, 212, 216, 235, 248, 257, 271, 294, 309, 316, 350, 362, 401, 413, 432, 473, 511, 525, 531, 550, 594, 607], "highest_longitudinal_frequency_at_gamma_cm-1": 630, "frequencies_at_zone_boundary_cm-1": {"q = (1/2, 0, 0)": [9, 49, 56, 59, 80, 86, 89, 101, 120, 123, 124, 137, 141, 157, 164, 170, 175, 179, 195, 212, 222, 225, 229, 231, 250, 258, 271, 273, 285, 333, 357, 375, 396, 431, 432, 483, 516, 526, 528, 555, 594, 617], "q = (1/2, 0, 1/2)": [9, 55, 59, 76, 79, 83, 92, 98, 114, 117, 132, 134, 143, 150, 157, 166, 186, 190, 193, 203, 213, 227, 234, 234, 246, 255, 263, 270, 306, 329, 355, 370, 398, 432, 433, 480, 510, 519, 539, 563, 601, 604], "q = (0, 1/2, 1/2)": [19, 39, 40, 66, 71, 74, 80, 95, 97, 121, 124, 136, 146, 161, 163, 178, 191, 199, 205, 208, 212, 213, 221, 237, 256, 260, 267, 272, 282, 328, 361, 377, 401, 432, 445, 472, 509, 526, 530, 556, 591, 617], "q = (0, 0, 1/2)": [24, 40, 50, 58, 63, 71, 84, 89, 89, 92, 143, 146, 152, 163, 164, 174, 188, 188, 206, 209, 210, 211, 224, 239, 257, 264, 265, 278, 303, 317, 355, 377, 412, 412, 433, 473, 510, 520, 543, 558, 609, 610], "q = (0, 1/2, 0)": [27, 43, 56, 62, 69, 77, 87, 88, 98, 111, 137, 139, 142, 160, 165, 180, 180, 182, 204, 210, 211, 224, 226, 237, 252, 260, 263, 280, 316, 318, 347, 368, 402, 432, 437, 474, 508, 518, 535, 563, 601, 609], "q = (1/2, 1/2, 1/2)": [42, 45, 51, 70, 76, 85, 89, 99, 108, 125, 128, 138, 145, 151, 170, 175, 179, 181, 188, 210, 211, 229, 229, 230, 235, 247, 273, 303, 308, 322, 352, 365, 402, 417, 442, 484, 514, 521, 532, 551, 599, 607], "q = (1/2, 1/2, 0)": [47, 56, 62, 66, 71, 86, 94, 95, 105, 109, 140, 141, 144, 155, 164, 171, 175, 183, 185, 206, 220, 223, 225, 237, 255, 265, 267, 284, 312, 315, 346, 375, 399, 417, 445, 480, 511, 514, 539, 558, 600, 604]}, "dispersion_cm-1": {"(ζ, 0, 0)": {"ζ = 0": [0, 0, 0, 56, 65, 74, 89, 94, 106, 122, 129, 144, 150, 151, 163, 172, 190, 197, 198, 207, 212, 213, 224, 235, 248, 257, 273, 294, 309, 319, 362, 365, 402, 413, 432, 473, 511, 525, 538, 556, 604, 620], "ζ = 1/4*": [24, 45, 49, 60, 71, 75, 88, 96, 103, 115, 131, 140, 150, 154, 167, 172, 179, 187, 195, 206, 219, 223, 226, 233, 250, 260, 263, 284, 302, 324, 360, 369, 399, 422, 433, 479, 509, 520, 541, 559, 597, 618], "ζ = 1/2": [9, 49, 56, 59, 80, 86, 89, 101, 120, 123, 124, 137, 141, 157, 164, 170, 175, 179, 195, 212, 222, 225, 229, 231, 250, 258, 271, 273, 285, 333, 357, 375, 396, 431, 432, 483, 516, 526, 528, 555, 594, 617]}, "(0, ζ, 0)": {"ζ = 0": [0, 0, 0, 56, 64, 74, 89, 94, 106, 122, 129, 144, 151, 153, 162, 172, 188, 195, 198, 206, 212, 213, 225, 235, 248, 257, 272, 294, 309, 323, 353, 362, 413, 426, 432, 473, 511, 525, 532, 558, 602, 609], "ζ = 1/4*": [17, 28, 37, 61, 71, 79, 82, 88, 102, 120, 134, 142, 146, 156, 164, 174, 183, 190, 202, 205, 213, 219, 226, 236, 250, 258, 267, 289, 311, 322, 349, 366, 407, 428, 436, 474, 509, 522, 534, 561, 602, 609], "ζ = 1/2": [27, 43, 56, 62, 69, 77, 87, 88, 98, 111, 137, 139, 142, 160, 165, 180, 180, 182, 204, 210, 211, 224, 226, 237, 252, 260, 263, 280, 316, 318, 347, 368, 402, 432, 437, 474, 508, 518, 535, 563, 601, 609]}, "(0, 0, ζ)": {"ζ = 0": [0, 0, 0, 56, 64, 74, 90, 94, 106, 122, 130, 144, 149, 151, 162, 172, 190, 195, 198, 207, 212, 216, 218, 235, 248, 257, 272, 294, 311, 319, 362, 364, 413, 413, 432, 473, 511, 525, 541, 552, 607, 613], "ζ = 1/4*": [15, 26, 33, 55, 68, 77, 80, 82, 103, 113, 133, 146, 148, 160, 162, 177, 188, 190, 202, 207, 211, 215, 222, 239, 249, 258, 270, 292, 304, 318, 357, 373, 412, 413, 432, 473, 510, 522, 542, 555, 607, 612], "ζ = 1/2": [24, 40, 50, 58, 63, 71, 84, 89, 89, 92, 143, 146, 152, 163, 164, 174, 188, 188, 206, 209, 210, 211, 224, 239, 257, 264, 265, 278, 303, 317, 355, 377, 412, 412, 433, 473, 510, 520, 543, 558, 609, 610]}}, "density_of_states": {"bin_width_cm-1": 40, "percent_of_modes": [3, 10, 10, 10, 11, 13, 8, 5, 4, 4, 5, 2, 4, 5, 3, 3]}, "mean_frequency_cm-1": 257, "mean_frequency_by_element_cm-1": {"Ag": 197, "Zn": 193, "F": 282}, "debye_temperature_of_the_mean_frequency_K": 493, "widest_gap_cm-1": 27, "branch_groups": [{"branches": 30, "range_cm-1": [0, 333], "kinetic_energy_percent": {"F": 66, "Zn": 17, "Ag": 17}}, {"branches": 2, "range_cm-1": [344, 380], "kinetic_energy_percent": {"F": 75, "Zn": 24}}, {"branches": 3, "range_cm-1": [396, 445], "kinetic_energy_percent": {"F": 90}}, {"branches": 1, "range_cm-1": [472, 485], "kinetic_energy_percent": {"F": 98}}, {"branches": 4, "range_cm-1": [502, 585], "kinetic_energy_percent": {"F": 86, "Ag": 13}}, {"branches": 2, "range_cm-1": [591, 630], "kinetic_energy_percent": {"F": 78, "Ag": 22}}], "zero_point_energy_meV_per_atom": 47.8, "vibrational_free_energy_meV_per_atom": {"50 K": 47, "100 K": 44, "200 K": 28, "298 K": 4, "600 K": -110, "1000 K": -320}, "vibrational_entropy_J_per_K_mol_atoms": {"50 K": 3.5, "100 K": 9.4, "200 K": 19.8, "298 K": 27.8, "600 K": 43.8, "1000 K": 56.2}, "isochoric_heat_capacity_J_per_K_mol_atoms": {"50 K": 5.5, "100 K": 11.7, "200 K": 18.4, "298 K": 21.3, "600 K": 23.9, "1000 K": 24.6}, "isochoric_specific_heat_at_298_K_J_per_g_K": 0.556, "mean_on_site_force_constant_N_per_m": {"Ag": 452, "Zn": 184, "F": 119}, "rms_displacement_along_one_axis_at_298_K_Å": null, "rms_displacement_along_one_axis_at_0_K_Å": null, "rms_displacement_by_axis_at_298_K_Å": null}, "ground_state": {"method": "r²SCAN", "program": "dft", "energy_above_hull_meV_per_atom": 46, "magnetic_order": "none"}, "notes_on_the_results": {"notes": ["No mode is imaginary at the wavevectors that were calculated. Between them the interpolation dips to 7i cm⁻¹ in a few modes, which is probably its own error. Calculated directly at q = (1/4, −1/4, 1/2), where it gave 4i, the lowest mode is 8 cm⁻¹.", "The mode of 9 cm⁻¹ at q = (1/2, 0, 0) is within the calculation's noise of zero, and so might be imaginary.", "The zone's boundary is listed only where a wave doubles the cell. The softest mode there has 94% of its kinetic energy on F. F moves furthest.", "The displacements are unsettled and may be far off, and the sums at 50 to 200 K are less sure than the rest, since they rest on the longest waves, which the interpolation makes too soft.", "The dispersion's lines are in the reciprocal axes of the conventional cell, and run from Γ up to the wave that doubles the primitive cell. A point with * is interpolated, which is least sure for the lowest branches, and can make a real mode imaginary. At ζ = 0 the longitudinal modes have their shift for that direction. Here the interpolation may well make the lowest modes too soft."]}, "run_times": {"this_property": ["r²SCAN single point, 230 runs: from 9 s (14 atoms, 288 k-points) to 5.2 min (56 atoms, 72 k-points) on 16 vCPUs, summing to 3.9 h.", "r²SCAN DFPT permittivity and Born charges with their ground state (14 atoms, 120 k-points, further k-points of its own for the field's response): 1.9 min on 16 vCPUs (Intel Xeon).", "phonopy, phonon spectrum and thermal properties from given force constants (14 atoms): 17 s on 4 vCPUs (Intel Xeon).", "phonopy, phonon density of states from given force constants (14 atoms): 4 s on 4 vCPUs (AMD EPYC).", "phonopy, phonon dispersion from given force constants (14 atoms): 3 s on 4 vCPUs (Intel Xeon).", "Together these used 64 vCPU-hours."]}}